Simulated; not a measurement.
{"formula": "Li2O", "space_group": "Pnma", "property": "point defect", "of": {"defect": "Li vacancy", "site": ["Li", "4c", 0.011, 0.25, 0.159]}, "method": {"name": "r²SCAN supercell at one k-point, searched from several starting structures in PBEsol, corrected for its size, and set against HSE06's band edges", "program": "VASP 6.6.1, with our DFT code for the band edges and the permittivity, and pydefect 0.10.1 for the correction", "known_error": "This sort of defect wasn't checked systematically, but donors' levels deeper than 0.1 eV were 0.4 eV from measured ones on average, and anion vacancies' 0.6 eV, and localised holes were up to 0.8 eV too deep; formation energies were 0.5 eV off for Schottky and Frenkel pairs, nearly all in halides, and a like calculation of neutral oxygen vacancies was 0.8 eV off."}, "notes": ["The remaining notes are on the crystal's structure and ground state.", "The gap in r²SCAN is typically 20 to 30% too narrow, by our tests."], "caution": "Some of these results are doubtful; see the notes after them.", "values": {"host_band_gap_eV": 7.49, "stable_charges": [0, -1], "further_charges_may_be_stable": true, "transition_levels": [{"charges": "0/-1", "above_valence_band_eV": 1.32, "below_conduction_band_eV": 6.17, "kind": "hole localised at the defect"}], "formation_energy_with_fermi_level_at_valence_band_top_eV": {"0": 0.78, "-1": 2.1}, "formation_energy_with_fermi_level_in_mid_gap_eV": -1.65, "growth_for_these_energies": {"favours_the_defect": "most", "chemical_potentials_from_elements_at_0_K_eV": {"Li": -2.29}, "in_equilibrium_with": ["O₂ gas at 1000 K and 1 bar"]}, "opposite_growth": {"chemical_potentials_from_elements_at_0_K_eV": {"Li": 0.0}, "in_equilibrium_with": ["elemental Li"], "adds_to_formation_energy_eV": 2.29}, "unpaired_electrons": {"0": 1, "-1": 0}, "capture_of_a_carrier": {"charge_before": 0, "captures": "electron", "zero_phonon_line_eV": 6.16, "relaxation_energy_eV": 1.48, "mean_phonon_energy_meV": 70, "huang_rhys_factor": 21.2, "classical_barrier_to_nonradiative_capture_eV": 3.69, "emission_peak_if_radiative_eV": 4.68, "emission_width_at_300_K_eV": 0.81}}, "structure": {"cell": {"a": 5.054, "b": 3.089, "c": 5.813}, "sites": [["Li", "4c", 0.011, 0.25, 0.159], ["Li", "4c", 0.141, 0.25, 0.5799], ["O", "4c", 0.2541, 0.25, 0.9005]], "relaxed_in": "r²SCAN", "starting_structure": "a calculated one from the Materials Cloud three-dimensional crystals database, as copied in the data set Massive Atomic Diversity"}, "ground_state": {"method": "r²SCAN", "program": "our DFT code", "energy_above_hull_meV_per_atom": 89, "magnetic_order": "none"}, "notes_on_the_results": {"notes": ["Charges from +1 to −1 were calculated, in a supercell of 96 atoms whose images lie 9.9 Å apart. There, at one mean-value k-point, away from Γ, VASP relaxed ten defect structures with PBEsol, and then, with r²SCAN, the best at each charge that the defect held. A relaxation stops, often at its first step in the second functional, once it is predicted to gain under 4 meV more in the first or 8 meV in the second, and that gain is counted. One that runs out of steps may have up to 50 meV left. The size correction (after Kumagai and Oba) uses a static permittivity of 11.6 to 14.8 by axis. Of two sites it is on the one that is lowest at a charge of −1, by 0.08 eV in PBEsol. Its other charges were started only there, and on another site its levels may differ.", "Aligned by the mean electrostatic potential, HSE06's valence-band top lies 0.83 eV below r²SCAN's, and its conduction-band bottom 0.07 eV above r²SCAN's, whose gap is 6.59 eV with the supercell's settings. Unless it is said below, a deep level stays put while those edges move, so its depth changes by that edge's shift.", "At the level (0/−1) the hole is localised on a single O (one with 8 Li neighbours). Its energy is taken from the orbital that it empties, in the distorted cell with that orbital filled, since r²SCAN would spread it out, and moves with the valence-band top from r²SCAN to HSE06. It isn't known whether the defect can turn positive, since no starting structure put a second hole into the first one's distortion.", "At a charge of −1, its 3 nearest O (at first 1.94 to 2.07 Å away) move about 0.15 Å outwards, and its 3 nearest Li (at first 2.30 to 2.33 Å away) move about 0.25 Å inwards. At a charge of 0 the defect has the localised hole. 67% of its orbital is on one O, with 20% on another O nearby. The first O's 8 bonds to Li, of 1.90 to 2.16 Å, lengthen by between 0.00 and 0.40 Å.", "At a charge of 0 the defect can capture an electron from the conduction-band bottom, which frees 6.16 eV. The atoms then move, by 2.0 amu^½ Å in mass-weighted distance, and give 1.48 eV to phonons, so the emission peaks at 4.68 eV. Of that relaxation, 0.54 eV is the correction for the cell's size, mostly for the ions' polarisation beyond it. The motion and its forces are only those within the cell. By the forces that set off that motion, the phonons' mean energy is 70 meV, and so the Huang–Rhys factor is 21. That makes the band 0.76 eV wide at half its height in the cold, and 0.81 eV at 300 K. The two states' parabolas cross 3.7 eV up, which is the classical barrier to capture without light. Any error in HSE06's gap passes into these energies. Stiff modes rule the phonons' mean energy, so the Huang–Rhys factor is a lower bound. The electron is taken from its band's edge, though by this method it first traps itself in this crystal, by 0.82 eV, which would lower the zero-phonon line by as much. In our tests in GaN, this method's emission peaks were 0.15 to 0.9 eV too low.", "By this method a hole also traps itself in the perfect crystal, by 0.61 eV, so no more than the rest of its depth binds it to the defect.", "O₂ is taken as no richer than at 1000 K and 1 bar, and all else is at 0 K. With the Fermi level less than 5.39 eV below the conduction-band bottom its energy is below zero, so it would form until it had pushed the Fermi level back.", "HSE06 often makes so wide a gap too narrow, by a few tenths of an eV or, in the widest, by over 2 eV, so levels may lie further from one edge or both than is given, and one just inside the true gap may be missed. The edges' error also passes into the formation energies of charged states, and of those with a shallow or localised carrier.", "The remaining notes are on the crystal's structure and ground state.", "The crystal lies 89 meV per atom above another structure of this formula, a measured one (COD 4121514) in space group Fm-3m."]}, "run_times": {"this_property": ["Our DFT code, r²SCAN single point (12 atoms, 108 k-points): 5 s on 4 vCPUs (AMD EPYC).", "Our DFT code, HSE06 single point (12 atoms, 72 k-points): 8 s on 16 vCPUs (AMD EPYC).", "Our DFT code, r²SCAN single point with band energies (12 atoms, 250 k-points, bands at 4 k-points): 6 s on 4 vCPUs (AMD EPYC).", "Our DFT code, r²SCAN DFPT Γ-point phonons, permittivity and Born charges with their ground state (12 atoms, 108 k-points, further k-points of its own for the field's response): 8 s on 16 vCPUs (AMD EPYC).", "pydefect, finite-size charge corrections, 17 runs: 1 to 3 s each on 4 vCPUs (AMD EPYC), summing to 29 s.", "Its runs, timed or not, include those on the perfect crystal, and any on an element, but not those behind its hull of competing phases."]}}